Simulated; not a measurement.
{"defect": "a vacancy of In", "place": "3.7 Å into the In₀.₅Al₀.₅As from interface 1, the (001) interface of In₀.₅Ga₀.₅As under In₀.₅Al₀.₅As", "stack": "In₀.₅Al₀.₅As on In₀.₅Ga₀.₅As(001)", "series": ["the In vacancy in a stack of In₀.₅Al₀.₅As on In₀.₅Ga₀.₅As(001), by its depth at interface 1, the (001) interface of In₀.₅Ga₀.₅As under In₀.₅Al₀.₅As"], "model": "The clean cell has 192 atoms and is 11.8 × 11.8 Å in the plane. It repeats 19 Å of In₀.₅Ga₀.₅As and 16 Å of In₀.₅Al₀.₅As, with no vacuum. The cell is a coherent (001) superlattice of 19 Å of In₀.₅Ga₀.₅As and 16 Å of In₀.₅Al₀.₅As, with InP's r²SCAN lattice constant in the plane (a = 5.907 Å). The In₀.₅Ga₀.₅As is stretched by 0.3%. The In₀.₅Al₀.₅As is stretched by 0.3%. An alloy is ordered, so that each site's four neighbours have their sublattice's mean composition, and its band edges differ somewhat from a random one's. It was built from the ideal lattices, and r²SCAN relaxed its atoms and its period.", "method": "Plane-wave PAW DFT in our DFT code, with waves that fade out about a cutoff of 510 eV and end at 561, the one k-point (¼, ¼, ¼) and 0.01 eV of Gaussian smearing. The meta-GGA r²SCAN and the screened hybrid HSE06 each relaxed all the atoms, at a fixed lattice. The learned potential PET-MAD, which knows no charge, relaxed 68 starts near this site and proposed 32 forms. Rough neutral single points, and then the relaxed states' orbitals, suggested which charges could be stable with the Fermi level between about -0.2 and 1.2 eV on HSE06's scale below. No charge past ±4 was tried, nor past ±2 in a cell that differs from the clean one only by an O atom or an added H. r²SCAN relaxed the likeliest forms, and some that were built by rule, with the charge +3, +2, +1, 0, −1, −2 or −3. In each charge that it held, it also relaxed any new form among the lowest two that another learned potential found from those forms and 32 or more distortions. That search had two rounds, whose starts and forms are counted together, repeats included. The second had more and other distortions, and handed up to twice as many forms to r²SCAN. HSE06 relaxed the lowest of them and further starts, with the charge +1, 0, −1, −2 or −3. Each charge's lowest state was then solved again, in every functional, with a free spin and a search for lower electronic states. A charge counts only if it stays at the defect. Its periodic images are removed by this study's own solution of Komsa and Pasquarello's model, with a Gaussian charge and a fitted dipole between layers of calculated permittivity, lined up at the far atoms. As a check, HSE06 relaxed each state again in a cell of twice the area, without that search. A layer's band edges are calculated apart, in the same functional on a k-mesh, and lined up by the potential at its inner atoms. They are the bulk material's, and lack a thin layer's confinement, though a monolayer's are those of the lone sheet. A crystal's have r²SCAN's shift from spin–orbit coupling, which nothing else has, and a glass's lie in the tails of its bands. No energy has vibrations or temperature.", "known_errors": "Against 10 measured levels of dangling bonds at Si and SiC under SiO₂, HSE06 was 0.58 eV off on average (28% of the gap). That failed our check, as it did no better between like cases than predicting no change. On Si its +1/0 levels were on average 0.31 eV too low (28%), and its 0/−1 levels 0.13 eV too high (12%). On SiC those of a C adatom over a second-layer C, which may not be the measured centre, were 2.01 eV too high (62%). Against 46 measured levels of main-group defects in bulk crystals, placed in the middle of such stacks' channels, HSE06 gave a value for 43, and was 0.13 eV off on average (7% of the gap). That missed our marks, but beat predicting no change between like cases. Against 24 measured levels of transition metals placed likewise, HSE06 was 0.18 eV off on average (13% of the gap). That passed our check. Against 7 measured valence offsets of heterojunctions, HSE06 was 0.12 eV off on average (23% of their size). That missed our marks, but beat predicting no change between like cases. HSE06's isotropic hyperfine couplings were a median of 22% from 9 measured ones. That missed our marks, but beat predicting no change between like cases. This stack's HSE06 barrier for holes from In₀.₅Ga₀.₅As into In₀.₅Al₀.₅As, as a mean over its interfaces, is 0.00 eV (1%) over the median of 2 laboratories' measurements. A 4×4 k-mesh moved r²SCAN's formation energies of seven defects by up to 0.03 eV (about 1%) in a stack on Si that is 12 Å wide, and a Si vacancy's by 0.18 eV (about 5%) in one of 11 Å. The search for forms had one round unless the method says two, and it can miss a lower one, above all in a glass. After one round, a harder search put some charge over 0.1 eV lower in r²SCAN in 18 of 70 random defects, by 0.55 eV on average (19% of those formation energies) and up to 1.3. After two, a third round did so in 8 of 50 others, by 0.47 eV on average (23% of those formation energies) and up to 1.0. A state with fewer than two unpaired electrons had our DFT code's light search for lower electronic states, and its standard one lowered none of 180 such states. In 139 defects, VASP's r²SCAN levels on the same structures differed by 0.02 eV on average (0.8% of the first layer's HSE06 gap).", "notes": ["In HSE06's charge +1 a neighbouring As has moved into the vacant site and left its own, which makes another defect. So a level between such a charge and another joins two different defects.", "HSE06's charge 0 has opposed spins, and is a broken-symmetry state.", "At a level outside the gap of In₀.₅Ga₀.₅As, one of the two charges would in time give its carrier to those bands. It stays at the defect here, since this thin cell's gap is wider or its own atoms hold it."], "conventions": "Edges, levels and orbitals count from each functional's own valence edge of In₀.₅Ga₀.₅As, where that layer comes nearest to the defect. A formation energy has the Fermi level there, and exchanges atoms with tetragonal In. A solid element has its r²SCAN structure, a dense k-mesh, and no spin unless it's Cr, Mn, Fe, Co or Ni. A hybrid's energy for a metal is a doubtful zero, as the program often warned there of an unstable state, and its search lowered Co and Ni by 0.1 to 0.3 eV an atom. Atoms keep their numbers in the clean stack. The near atoms' places count from the defect's centre, with z across the layers. Each is at its periodic image nearest that, so a bond may cross the cell's edge. An IAO charge is an atom's charge in our DFT code's intrinsic atomic orbitals. A distortion includes any shift of whole layers against each other, which so small a cell can exaggerate.", "the_site_in_the_clean_stack_in_HSE06": {"atoms": [{"atom": "In121", "bonds_angstrom": ["As 2.623", "As 2.623", "As 2.625", "As 2.625"], "bond_angles_degrees": [104.8, 104.9, 111.5, 111.5, 111.5, 112.8], "iao_charge": 0.25}], "distances_between_its_neighbours_angstrom": [4.16, 4.16, 4.34, 4.34, 4.34, 4.37]}, "band_edges_eV": {"HSE06": {"In₀.₅Ga₀.₅As": {"valence": 0.0, "conduction": 0.51}, "In₀.₅Al₀.₅As": {"valence": -0.22, "conduction": 1.11}}, "HISS": {"In₀.₅Ga₀.₅As": {"valence": 0.0, "conduction": 0.83}, "In₀.₅Al₀.₅As": {"valence": -0.24, "conduction": 1.47}}, "TASK": {"In₀.₅Ga₀.₅As": {"valence": 0.0, "conduction": 0.82}, "In₀.₅Al₀.₅As": {"valence": -0.26, "conduction": 1.62}}, "r²SCAN": {"In₀.₅Ga₀.₅As": {"valence": 0.0, "conduction": 0.19}, "In₀.₅Al₀.₅As": {"valence": -0.22, "conduction": 0.85}}, "G₀W₀ from HSE06, in the bulk crystal, on HSE06's scale, with no like correction to the defect's levels": {"known_error": "G₀W₀'s edges aren't shown to be better than the hybrids'. It has no vertex terms or vibrations, its gap of Si is 1.41 eV, or 26% over the 1.12 measured at room temperature, and a start from r²SCAN made seven crystals' gaps 6 to 15% narrower.", "In₀.₅Ga₀.₅As": {"valence": -0.54, "conduction": 0.13}, "In₀.₅Al₀.₅As": {"valence": -0.81, "conduction": 0.78}}}, "lowest held charges as the Fermi level rises through the gap of In₀.₅Ga₀.₅As": {"HSE06": ["+1", "−1", "−2"], "HISS": ["+1", "−1", "−2"], "TASK": ["+1", "−1", "−2", "−3"], "r²SCAN": ["+1", "−1"]}, "charge_transition_levels": [{"charges": "+1/0", "eV": {"HSE06": 0.78, "HISS": 0.74, "TASK": 0.18, "r²SCAN": 0.33}, "against In₀.₅Ga₀.₅As": {"over the conduction edge": ["HSE06", "r²SCAN"], "in the gap": ["HISS", "TASK"]}, "in_HSE06": {"both_charges_can_be_the_lowest": false, "mass_weighted_distortion_angstrom_root_u": 26.0, "note": "The two charges differ in their bonds, so the distortion and any relaxation energy include that rebonding, which may have a barrier.", "from the edges of In₀.₅Ga₀.₅As, eV": {"over_valence": 0.78, "under_conduction": -0.26}, "from the edges of In₀.₅Al₀.₅As, eV": {"over_valence": 1.0, "under_conduction": 0.33}, "at the fixed atoms of charge +1": {"vertical_level_eV": 1.16, "relaxation_energy_eV": 0.39}, "eV in a cell of twice the area": 0.67}}, {"charges": "+1/−1", "eV": {"HSE06": 0.37, "HISS": 0.46, "TASK": 0.03, "r²SCAN": 0.06}, "against In₀.₅Ga₀.₅As": {"in the gap": ["HSE06", "HISS", "TASK", "r²SCAN"]}, "in_HSE06": {"both_charges_can_be_the_lowest": true, "mass_weighted_distortion_angstrom_root_u": 22.3, "note": "The two charges differ in their bonds, so the distortion and any relaxation energy include that rebonding, which may have a barrier.", "from the edges of In₀.₅Ga₀.₅As, eV": {"over_valence": 0.37, "under_conduction": 0.14}, "from the edges of In₀.₅Al₀.₅As, eV": {"over_valence": 0.59, "under_conduction": 0.74}, "eV in a cell of twice the area": 0.33}}, {"charges": "0/−1", "eV": {"HSE06": -0.03, "HISS": 0.19, "TASK": -0.12, "r²SCAN": -0.2}, "against In₀.₅Ga₀.₅As": {"under the valence edge": ["HSE06", "TASK", "r²SCAN"], "in the gap": ["HISS"]}, "in_HSE06": {"both_charges_can_be_the_lowest": false, "mass_weighted_distortion_angstrom_root_u": 5.5, "from the edges of In₀.₅Ga₀.₅As, eV": {"over_valence": -0.03, "under_conduction": 0.55}, "from the edges of In₀.₅Al₀.₅As, eV": {"over_valence": 0.19, "under_conduction": 1.14}, "at the fixed atoms of charge 0": {"vertical_level_eV": 0.25, "relaxation_energy_eV": 0.29}, "at the fixed atoms of charge −1": {"vertical_level_eV": -0.22, "relaxation_energy_eV": 0.19}, "eV in a cell of twice the area": -0.02}}, {"charges": "−1/−2", "eV": {"HSE06": 0.39, "HISS": 0.59, "TASK": 0.34, "r²SCAN": 0.23}, "against In₀.₅Ga₀.₅As": {"in the gap": ["HSE06", "HISS", "TASK"], "over the conduction edge": ["r²SCAN"]}, "in_HSE06": {"both_charges_can_be_the_lowest": true, "mass_weighted_distortion_angstrom_root_u": 4.0, "from the edges of In₀.₅Ga₀.₅As, eV": {"over_valence": 0.39, "under_conduction": 0.12}, "from the edges of In₀.₅Al₀.₅As, eV": {"over_valence": 0.61, "under_conduction": 0.72}, "at the fixed atoms of charge −1": {"vertical_level_eV": 0.6, "relaxation_energy_eV": 0.2}, "at the fixed atoms of charge −2": {"vertical_level_eV": 0.19, "relaxation_energy_eV": 0.2}, "eV in a cell of twice the area": 0.38}}, {"charges": "−2/−3", "eV": {"HSE06": 0.65, "HISS": 0.87, "TASK": 0.63, "r²SCAN": 0.47}, "against In₀.₅Ga₀.₅As": {"over the conduction edge": ["HSE06", "HISS", "r²SCAN"], "in the gap": ["TASK"]}, "in_HSE06": {"both_charges_can_be_the_lowest": true, "mass_weighted_distortion_angstrom_root_u": 4.1, "from the edges of In₀.₅Ga₀.₅As, eV": {"over_valence": 0.65, "under_conduction": -0.13}, "from the edges of In₀.₅Al₀.₅As, eV": {"over_valence": 0.87, "under_conduction": 0.46}, "at the fixed atoms of charge −2": {"vertical_level_eV": 0.93, "relaxation_energy_eV": 0.28}, "at the fixed atoms of charge −3": {"vertical_level_eV": 0.43, "relaxation_energy_eV": 0.21}, "eV in a cell of twice the area": 0.61}}], "U = E(q+1) + E(q−1) − 2E(q), in eV, by q": {"0": {"HSE06": -0.81, "HISS": -0.56, "TASK": -0.29, "r²SCAN": -0.52}, "−1": {"HSE06": 0.43, "HISS": 0.4, "TASK": 0.46, "r²SCAN": 0.42}, "−2": {"HSE06": 0.25, "HISS": 0.28, "TASK": 0.29, "r²SCAN": 0.24}}, "charge_states": [{"charge": "+1", "formation_energy_eV": {"HSE06": 3.35, "HISS": 3.83, "r²SCAN": 3.65}, "in_HSE06": {"net_spin_moment_mu_B": 0, "atoms": [{"atom": "As129", "bonds_angstrom": {"As135": 2.473, "Al126": 2.506, "Al141": 2.533, "In138": 2.673}, "bond_angles_degrees": [103.5, 105.2, 105.8, 109.7, 114.5, 117.1], "iao_charge": -0.17, "iao_charge_in_the_clean_stack": -0.29}, {"atom": "As135", "bonds_angstrom": {"As129": 2.473, "As113": 2.497, "As119": 2.519}, "bond_angles_degrees": [103.4, 105.4, 106.1], "iao_charge": 0.13, "iao_charge_in_the_clean_stack": -0.29}, {"atom": "As119", "bonds_angstrom": {"As135": 2.519, "Al111": 2.543, "Al128": 2.554, "In106": 2.655}, "bond_angles_degrees": [107.0, 108.1, 109.3, 109.4, 110.9, 112.0], "iao_charge": -0.17, "iao_charge_in_the_clean_stack": -0.29}, {"atom": "As113", "bonds_angstrom": {"As135": 2.497, "Al109": 2.52, "Al125": 2.548, "In105": 2.668}, "bond_angles_degrees": [103.5, 106.3, 107.4, 109.4, 112.6, 116.7], "iao_charge": -0.16, "iao_charge_in_the_clean_stack": -0.29}, {"atom": "Al127", "bonds_angstrom": {"As132": 2.48, "As120": 2.482, "As115": 2.56, "In137": 3.018}, "bond_angles_degrees": [98.2, 100.9, 101.4, 106.3, 108.5, 139.4], "iao_charge": 0.22, "iao_charge_in_the_clean_stack": 0.34}, {"atom": "In137", "bonds_angstrom": {"As152": 2.705, "As130": 2.72, "As145": 2.853, "Al127": 3.018}, "bond_angles_degrees": [86.6, 93.9, 100.9, 102.4, 105.6, 158.1], "iao_charge": 0.1, "iao_charge_in_the_clean_stack": 0.25}, {"atom": "Al143", "bonds_angstrom": {"As151": 2.402, "As147": 2.41, "As131": 2.414}, "bond_angles_degrees": [115.4, 117.8, 121.5], "iao_charge": 0.42, "iao_charge_in_the_clean_stack": 0.34}], "distances_across_the_defect_angstrom": {"As129–As135": 2.47, "As135–As113": 2.5, "As135–As119": 2.52, "As129–As113": 3.9, "As129–As119": 3.97, "As119–As113": 4.01}, "new_bonds_angstrom": {"As113–As135": 2.5, "As119–As135": 2.52, "Al127–In137": 3.02, "As129–As135": 2.47}, "broken_bonds_angstrom": {"Al127–As135": 4.04, "As135–In137": 3.6, "As135–Al143": 4.56}, "largest_move_of_a_host_atom_angstrom": {"within 5 Å": 2.54, "beyond": 0.24}, "localised_orbitals": [{"eV": 1.13, "spin": "both", "filling": 0.0, "share_on_the_near_atoms": 0.54, "largest_shares": {"As135": 0.13, "As119": 0.08, "As113": 0.06, "Al143": 0.06}}], "included_correction_for_periodic_images_eV": 0.04, "near_atoms_angstrom": {"As135": [0.04, -0.08, 0.11], "As119": [-1.37, 1.39, -1.36], "As113": [1.57, -1.33, -1.42], "As129": [1.56, 1.46, 1.31], "In137": [-0.56, -2.83, 2.36], "Al111": [-2.84, -0.06, -2.85], "Al141": [2.84, -0.07, 2.88], "Al127": [-2.69, -3.05, 0.23], "Al128": [-2.85, 2.94, 0.03], "In105": [0.02, -2.93, -2.88], "In138": [-0.02, 2.94, 2.87], "Al125": [2.92, -2.95, 0.01], "In106": [0.11, 2.94, -2.93], "Al109": [3.02, 0.05, -2.95], "Al126": [3.01, 2.96, -0.09], "As115": [-4.09, -1.53, -1.28], "As145": [1.31, -1.58, 4.11], "Al143": [-3.25, 0.3, 3.24], "As131": [-4.31, 1.5, 1.44], "As130": [1.51, -4.35, 1.47], "As117": [4.4, 1.46, -1.47], "As120": [-1.54, -4.47, -1.44], "As151": [-1.57, 1.52, 4.45], "As152": [-1.63, -4.38, 4.31], "As132": [-4.31, -4.45, 1.49], "As147": [-4.37, -1.5, 4.39]}}, "change of HSE06's formation energy in a cell of twice the area, eV": 0.12, "higher_forms_without_the_electronic_search": {"r²SCAN": [{"eV_higher": 0.16, "net_spin_moment_mu_B": 0, "new_bonds_angstrom": {"In105–Al125": 2.99, "As113–As119": 2.48, "As113–As129": 2.52, "As113–As135": 2.51}, "broken_bonds_angstrom": {"In105–As113": 3.63, "Al109–As113": 4.59, "As113–Al125": 4.05}}, {"eV_higher": 0.66, "net_spin_moment_mu_B": 0}]}}, {"charge": "0", "formation_energy_eV": {"HSE06": 4.13, "HISS": 4.58, "r²SCAN": 3.97}, "in_HSE06": {"net_spin_moment_mu_B": 1, "atoms": [{"atom": "As129", "bonds_angstrom": {"Al126": 2.472, "Al141": 2.481, "In138": 2.651}, "bond_angles_degrees": [102.4, 102.5, 108.2], "iao_charge": -0.29, "iao_charge_in_the_clean_stack": -0.29}, {"atom": "As135", "bonds_angstrom": {"Al127": 2.479, "Al143": 2.485, "In137": 2.643}, "bond_angles_degrees": [110.8, 110.8, 116.9], "iao_charge": -0.15, "iao_charge_in_the_clean_stack": -0.29}, {"atom": "As119", "bonds_angstrom": {"Al111": 2.487, "Al128": 2.487, "In106": 2.633}, "bond_angles_degrees": [108.6, 110.2, 115.7], "iao_charge": -0.17, "iao_charge_in_the_clean_stack": -0.29}, {"atom": "As113", "bonds_angstrom": {"Al109": 2.483, "Al125": 2.485, "In105": 2.648}, "bond_angles_degrees": [103.2, 104.6, 110.3], "iao_charge": -0.24, "iao_charge_in_the_clean_stack": -0.29}], "distances_across_the_defect_angstrom": {"As129–As113": 3.53, "As129–As119": 4.11, "As135–As119": 4.14, "As119–As113": 4.19, "As129–As135": 4.22, "As135–As113": 4.23}, "largest_move_of_a_host_atom_angstrom": {"within 5 Å": 0.37, "beyond": 0.11}, "hirshfeld_spins": {"As135": -0.61, "As119": 0.56, "As113": 0.35, "As129": 0.27}, "hyperfine_couplings_MHz": [{"atom": "As113", "isotope": "As-75", "isotropic": 402.2, "principal_values": [276.9, 287.0, 642.5]}, {"atom": "As129", "isotope": "As-75", "isotropic": 450.7, "principal_values": [360.5, 366.2, 625.2]}, {"atom": "As135", "isotope": "As-75", "isotropic": -143.2, "principal_values": [-561.1, 64.3, 67.3]}, {"atom": "As119", "isotope": "As-75", "isotropic": 149.7, "principal_values": [-43.3, -42.2, 534.5]}], "localised_orbitals": [{"eV": 0.3, "spin": "down", "filling": 0.0, "share_on_the_near_atoms": 0.68, "largest_shares": {"As129": 0.22, "As113": 0.2, "As119": 0.08, "In138": 0.04}}, {"eV": 0.46, "spin": "up", "filling": 0.0, "share_on_the_near_atoms": 0.71, "largest_shares": {"As135": 0.54}}, {"eV": 0.48, "spin": "down", "filling": 0.0, "share_on_the_near_atoms": 0.71, "largest_shares": {"As119": 0.43, "As113": 0.12}}], "included_correction_for_periodic_images_eV": 0.0, "near_atoms_angstrom": {"As129": [1.49, 1.25, 1.2], "As113": [1.54, -1.27, -1.27], "As119": [-1.65, 1.45, -1.44], "As135": [-1.69, -1.51, 1.46], "In138": [0.04, 2.81, 2.78], "In105": [0.02, -2.83, -2.79], "Al141": [2.91, 0.02, 2.81], "In106": [0.02, 2.91, -2.86], "In137": [0.04, -2.91, 2.88], "Al126": [2.91, 2.88, 0.0], "Al109": [2.93, 0.0, -2.88], "Al125": [2.93, -2.89, -0.01], "Al143": [-2.98, 0.04, 2.91], "Al111": [-2.97, -0.03, -2.94], "Al128": [-2.97, 2.97, 0.02], "Al127": [-2.99, -2.98, -0.05], "As117": [4.33, 1.48, -1.48]}}, "change of HSE06's formation energy in a cell of twice the area, eV": 0.01, "higher_forms_without_the_electronic_search": {"HSE06": [{"eV_higher": 0.01, "net_spin_moment_mu_B": 3}, {"eV_higher": 0.18, "net_spin_moment_mu_B": 1, "new_bonds_angstrom": {"As113–As135": 2.47, "Al127–In137": 3.02, "As129–As135": 2.46}, "broken_bonds_angstrom": {"Al127–As135": 4.01, "As135–In137": 3.18, "As135–Al143": 4.59}}], "r²SCAN": [{"eV_higher": 0.01, "net_spin_moment_mu_B": 3}, {"eV_higher": 0.36, "net_spin_moment_mu_B": 1, "new_bonds_angstrom": {"In105–Al125": 2.95, "As113–As119": 2.48, "As113–As129": 2.53, "As113–As135": 2.51}, "broken_bonds_angstrom": {"In105–As113": 3.49, "Al109–As113": 4.11, "As113–Al125": 4.08}}]}}, {"charge": "−1", "formation_energy_eV": {"HSE06": 4.1, "HISS": 4.76, "r²SCAN": 3.78}, "in_HSE06": {"net_spin_moment_mu_B": 2, "atoms": [{"atom": "As129", "bonds_angstrom": {"Al126": 2.452, "Al141": 2.468, "In138": 2.635}, "bond_angles_degrees": [100.8, 101.0, 106.7], "iao_charge": -0.34, "iao_charge_in_the_clean_stack": -0.29}, {"atom": "As135", "bonds_angstrom": {"Al127": 2.452, "Al143": 2.467, "In137": 2.634}, "bond_angles_degrees": [100.8, 101.0, 106.6], "iao_charge": -0.34, "iao_charge_in_the_clean_stack": -0.29}, {"atom": "As119", "bonds_angstrom": {"Al111": 2.478, "Al128": 2.488, "In106": 2.636}, "bond_angles_degrees": [106.1, 108.6, 113.8], "iao_charge": -0.18, "iao_charge_in_the_clean_stack": -0.29}, {"atom": "As113", "bonds_angstrom": {"Al109": 2.478, "Al125": 2.488, "In105": 2.637}, "bond_angles_degrees": [105.9, 108.5, 113.7], "iao_charge": -0.18, "iao_charge_in_the_clean_stack": -0.29}], "distances_across_the_defect_angstrom": {"As129–As113": 3.62, "As135–As119": 3.63, "As129–As135": 3.86, "As135–As113": 3.99, "As129–As119": 3.99, "As119–As113": 4.22}, "largest_move_of_a_host_atom_angstrom": {"within 5 Å": 0.4, "beyond": 0.11}, "hirshfeld_spins": {"As119": 0.5, "As113": 0.5, "As129": 0.14, "As135": 0.13}, "hyperfine_couplings_MHz": [{"atom": "As113", "isotope": "As-75", "isotropic": 179.7, "principal_values": [94.1, 96.2, 349.0]}, {"atom": "As119", "isotope": "As-75", "isotropic": 177.1, "principal_values": [90.5, 92.5, 348.3]}, {"atom": "As129", "isotope": "As-75", "isotropic": 147.5, "principal_values": [126.7, 128.6, 187.1]}, {"atom": "As135", "isotope": "As-75", "isotropic": 142.8, "principal_values": [123.0, 124.8, 180.5]}], "localised_orbitals": [{"eV": -0.22, "spin": "up", "filling": 1.0, "share_on_the_near_atoms": 0.36, "largest_shares": {"As129": 0.13, "As113": 0.09, "As146": 0.03, "As98": 0.03}}, {"eV": -0.18, "spin": "down", "filling": 1.0, "share_on_the_near_atoms": 0.5, "largest_shares": {"As135": 0.16, "As129": 0.15, "Al127": 0.03, "Al126": 0.03}}, {"eV": 0.57, "spin": "down", "filling": 0.0, "share_on_the_near_atoms": 0.69, "largest_shares": {"As113": 0.18, "As119": 0.17, "As129": 0.09, "As135": 0.08}}, {"eV": 0.71, "spin": "down", "filling": 0.0, "share_on_the_near_atoms": 0.71, "largest_shares": {"As119": 0.26, "As113": 0.24}}], "included_correction_for_periodic_images_eV": 0.03, "near_atoms_angstrom": {"As135": [-1.48, -1.24, 1.17], "As129": [1.49, 1.24, 1.17], "As119": [-1.6, 1.37, -1.36], "As113": [1.61, -1.36, -1.35], "In138": [0.08, 2.79, 2.76], "In137": [-0.07, -2.79, 2.76], "In105": [0.0, -2.87, -2.79], "In106": [0.02, 2.87, -2.79], "Al143": [-2.89, -0.05, 2.8], "Al141": [2.91, 0.05, 2.8], "Al127": [-2.91, -2.89, 0.06], "Al126": [2.92, 2.88, 0.06], "Al111": [-2.96, -0.03, -2.89], "Al109": [2.97, 0.02, -2.89], "Al128": [-2.95, 2.93, 0.03], "Al125": [2.96, -2.93, 0.03], "As117": [4.33, 1.49, -1.46]}}, "change of HSE06's formation energy in a cell of twice the area, eV": 0.03, "higher_forms_without_the_electronic_search": {"r²SCAN": [{"eV_higher": 0.25, "net_spin_moment_mu_B": 0}, {"eV_higher": 0.98, "net_spin_moment_mu_B": 0, "new_bonds_angstrom": {"As113–As129": 2.54, "As119–As129": 2.52, "Al126–In138": 2.8, "As129–As135": 2.5, "In138–Al141": 2.78}, "broken_bonds_angstrom": {"Al126–As129": 4.04, "As129–In138": 3.21, "As129–Al141": 4.09, "As136–In138": 3.4, "In138–As151": 3.18}}, {"eV_higher": 1.49, "net_spin_moment_mu_B": 2, "new_bonds_angstrom": {"In105–Al125": 2.99, "As113–As119": 2.47, "As113–As135": 2.49}, "broken_bonds_angstrom": {"In105–As113": 3.04, "Al109–As113": 4.05, "As113–Al125": 4.07}}]}}, {"charge": "−2", "formation_energy_eV": {"HSE06": 4.49, "HISS": 5.35, "r²SCAN": 4.0}, "in_HSE06": {"net_spin_moment_mu_B": 1, "atoms": [{"atom": "As129", "bonds_angstrom": {"Al141": 2.456, "Al126": 2.459, "In138": 2.628}, "bond_angles_degrees": [100.0, 101.5, 107.1], "iao_charge": -0.33, "iao_charge_in_the_clean_stack": -0.29}, {"atom": "As135", "bonds_angstrom": {"Al127": 2.448, "Al143": 2.454, "In137": 2.593}, "bond_angles_degrees": [101.1, 101.4, 104.3], "iao_charge": -0.35, "iao_charge_in_the_clean_stack": -0.29}, {"atom": "As119", "bonds_angstrom": {"Al111": 2.438, "Al128": 2.454, "In106": 2.59}, "bond_angles_degrees": [99.7, 102.9, 105.4], "iao_charge": -0.35, "iao_charge_in_the_clean_stack": -0.29}, {"atom": "As113", "bonds_angstrom": {"Al109": 2.483, "Al125": 2.492, "In105": 2.637}, "bond_angles_degrees": [106.9, 108.8, 115.2], "iao_charge": -0.16, "iao_charge_in_the_clean_stack": -0.29}], "distances_across_the_defect_angstrom": {"As135–As119": 3.53, "As129–As113": 3.61, "As129–As135": 3.81, "As129–As119": 3.82, "As135–As113": 3.97, "As119–As113": 4.05}, "largest_move_of_a_host_atom_angstrom": {"within 5 Å": 0.42, "beyond": 0.13}, "hirshfeld_spins": {"As113": 0.52, "As129": 0.09}, "hyperfine_couplings_MHz": [{"atom": "As113", "isotope": "As-75", "isotropic": 354.1, "principal_values": [171.1, 174.2, 717.0]}, {"atom": "As129", "isotope": "As-75", "isotropic": 256.5, "principal_values": [230.2, 232.3, 307.0]}, {"atom": "As98", "isotope": "As-75", "isotropic": 27.4, "principal_values": [11.1, 11.5, 59.6]}, {"atom": "As118", "isotope": "As-75", "isotropic": 21.0, "principal_values": [6.5, 7.3, 49.3]}], "localised_orbitals": [{"eV": -0.02, "spin": "down", "filling": 1.0, "share_on_the_near_atoms": 0.55, "largest_shares": {"As129": 0.19, "As135": 0.14, "Al126": 0.03, "Al127": 0.03}}, {"eV": -0.01, "spin": "up", "filling": 1.0, "share_on_the_near_atoms": 0.46, "largest_shares": {"As129": 0.19, "As113": 0.12, "As146": 0.04, "As98": 0.03}}, {"eV": 0.21, "spin": "up", "filling": 1.0, "share_on_the_near_atoms": 0.63, "largest_shares": {"As119": 0.25, "As135": 0.18, "As104": 0.04, "In137": 0.04}}, {"eV": 0.24, "spin": "down", "filling": 1.0, "share_on_the_near_atoms": 0.64, "largest_shares": {"As119": 0.25, "As135": 0.16, "As104": 0.04, "In137": 0.04}}, {"eV": 0.92, "spin": "down", "filling": 0.0, "share_on_the_near_atoms": 0.7, "largest_shares": {"As113": 0.44, "As129": 0.07}}], "included_correction_for_periodic_images_eV": 0.13, "near_atoms_angstrom": {"As129": [1.49, 1.19, 1.17], "As135": [-1.4, -1.28, 1.21], "As119": [-1.46, 1.25, -1.26], "As113": [1.62, -1.38, -1.36], "In138": [0.07, 2.77, 2.73], "In105": [-0.03, -2.85, -2.79], "In106": [-0.11, 2.87, -2.77], "Al143": [-2.87, -0.1, 2.78], "In137": [-0.1, -2.85, 2.8], "Al141": [2.91, 0.04, 2.81], "Al127": [-2.89, -2.87, 0.08], "Al128": [-2.89, 2.87, -0.1], "Al111": [-2.92, 0.11, -2.85], "Al126": [2.9, 2.87, 0.05], "Al109": [2.95, 0.05, -2.9], "Al125": [2.96, -2.94, 0.04], "As117": [4.34, 1.49, -1.46]}}, "change of HSE06's formation energy in a cell of twice the area, eV": 0.02}, {"charge": "−3", "formation_energy_eV": {"HSE06": 5.14, "HISS": 6.22, "r²SCAN": 4.47}, "in_HSE06": {"net_spin_moment_mu_B": 0, "atoms": [{"atom": "As129", "bonds_angstrom": {"Al141": 2.445, "Al126": 2.455, "In138": 2.591}, "bond_angles_degrees": [100.6, 102.7, 105.4], "iao_charge": -0.34, "iao_charge_in_the_clean_stack": -0.29}, {"atom": "As135", "bonds_angstrom": {"Al143": 2.446, "Al127": 2.455, "In137": 2.591}, "bond_angles_degrees": [100.7, 102.7, 105.4], "iao_charge": -0.34, "iao_charge_in_the_clean_stack": -0.29}, {"atom": "As119", "bonds_angstrom": {"Al111": 2.441, "Al128": 2.445, "In106": 2.591}, "bond_angles_degrees": [100.3, 102.5, 106.4], "iao_charge": -0.34, "iao_charge_in_the_clean_stack": -0.29}, {"atom": "As113", "bonds_angstrom": {"Al109": 2.441, "Al125": 2.445, "In105": 2.591}, "bond_angles_degrees": [100.3, 102.5, 106.4], "iao_charge": -0.34, "iao_charge_in_the_clean_stack": -0.29}], "distances_across_the_defect_angstrom": {"As135–As119": 3.51, "As129–As113": 3.51, "As129–As135": 3.8, "As129–As119": 3.8, "As135–As113": 3.8, "As119–As113": 3.88}, "largest_move_of_a_host_atom_angstrom": {"within 5 Å": 0.38, "beyond": 0.1}, "localised_orbitals": [{"eV": 0.18, "spin": "both", "filling": 1.0, "share_on_the_near_atoms": 0.55, "largest_shares": {"As135": 0.16, "As129": 0.15, "As113": 0.03, "As119": 0.03}}, {"eV": 0.47, "spin": "both", "filling": 1.0, "share_on_the_near_atoms": 0.66, "largest_shares": {"As135": 0.13, "As119": 0.13, "As129": 0.12, "As113": 0.1}}, {"eV": 0.49, "spin": "both", "filling": 1.0, "share_on_the_near_atoms": 0.64, "largest_shares": {"As113": 0.19, "As119": 0.16, "As129": 0.06, "As135": 0.05}}], "included_correction_for_periodic_images_eV": 0.3, "near_atoms_angstrom": {"As129": [1.43, 1.25, 1.22], "As135": [-1.43, -1.25, 1.22], "As119": [-1.48, 1.26, -1.24], "As113": [1.48, -1.26, -1.24], "In106": [-0.1, 2.83, -2.76], "In105": [0.09, -2.84, -2.76], "In137": [-0.09, -2.84, 2.77], "In138": [0.09, 2.84, 2.77], "Al141": [2.89, 0.07, 2.79], "Al143": [-2.89, -0.07, 2.79], "Al126": [2.88, 2.86, 0.06], "Al127": [-2.88, -2.86, 0.06], "Al109": [2.9, -0.09, -2.84], "Al111": [-2.9, 0.09, -2.84], "Al125": [2.9, -2.88, -0.1], "Al128": [-2.9, 2.88, -0.1], "As117": [4.29, 1.46, -1.46]}}, "change of HSE06's formation energy in a cell of twice the area, eV": -0.02}], "charges_tried_and_not_held": {"r²SCAN": {"+3": "a hole lay in the stack's own filled states, wholly or in part", "+2": "a hole lay in the stack's own filled states, wholly or in part"}}, "agreement_of_the_functionals": {"formation_energies_of_one_sign": "5 of 5"}, "run_times": ["r²SCAN relaxation in our DFT code (192 atoms): 98 s on 16 vCPUs (AMD EPYC).", "search of the defect's forms with the learned potential PET-MAD, 2 runs (191 atoms): 119 to 159 s each on 16 vCPUs (AMD EPYC, Intel Xeon).", "r²SCAN single point with a search for lower states in our DFT code (192 atoms): 137 s on 32 vCPUs (AMD EPYC).", "r²SCAN rough single points on the proposed forms in our DFT code, 8 runs (191 atoms): 293 to 518 s each on 16 vCPUs (AMD EPYC 9755, Intel Xeon 6975P-C).", "r²SCAN relaxation in our DFT code, 62 runs (191 to 192 atoms): 13 to 44 s each on one H100.", "relaxations with a learned potential, and not DFT, 10 runs (191 atoms): 4 to 10 s each on one shared H100.", "r²SCAN single point with a search for lower states in our DFT code, 5 runs (191 atoms): 16 to 51 s each on one H100.", "HSE06 relaxation in our DFT code (192 atoms): 211 s on 32 vCPUs (AMD EPYC).", "HSE06 single point with a search for lower states in our DFT code (192 atoms): 59 s on one H200.", "HSE06 relaxation in our DFT code, 13 runs (191 to 384 atoms): 20 to 260 s each on one H100.", "HSE06 single point with a search for lower states in our DFT code, 12 runs (191 atoms): 63 to 236 s each on one H100.", "HISS single point with a search for lower states in our DFT code, 6 runs (191 to 192 atoms): 78 to 213 s each on one H100.", "TASK single point with a search for lower states in our DFT code, 5 runs (191 atoms): 19 to 41 s each on one H100.", "TASK single point with a search for lower states in our DFT code (192 atoms): 144 s on 32 vCPUs (AMD EPYC)."]}